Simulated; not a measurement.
{"formula": "Ca2MnIr2", "space_group": "C2/c", "property": "electric field gradients and quadrupole couplings", "method": {"name": "r²SCAN", "program": "dft", "known_error": "These runs use the DFT code's usual PAW data, as the ground state did."}, "notes": ["The gradients are for atoms at rest. Vzz is the tensor's principal value of largest size. A coupling is the size of eQVzz/h, for the isotope's tabulated quadrupole moment Q (Stone, IAEA, INDC(NDS)-0833, 2021).", "Spin–orbit coupling is left out, which can move the gradients at and beside Ir. In our tests it moved some heavy elements' by next to nothing, and Bi's in Bi₂Se₃ by over half.", "The gradients are those of the magnetic state, whose order, uneven filling of the orbitals or slight distortion can give a site a gradient or an asymmetry that the structure's symmetry forbids. Where it makes a site's atoms differ, the largest is given. An NQR line leaves out the hyperfine field of that order, which would split it.", "The remaining notes are on the crystal's structure and ground state.", "r²SCAN can give a metal moments that are too large, or that the real one lacks, and can choose the wrong order."], "caution": "Some of these results are doubtful; see the notes after them.", "values": {"sites": {"Ca": {"Vzz_1e21_V_per_m2": 3.56, "asymmetry": 0.74, "isotope": "43Ca", "quadrupole_coupling_size_MHz": 3.51, "highest_NQR_line_MHz": 0.708}, "Mn": {"Vzz_1e21_V_per_m2": -6.62, "asymmetry": 0.42, "isotope": "55Mn", "quadrupole_coupling_size_MHz": 52.8, "highest_NQR_line_MHz": 15.4}, "Ir": {"Vzz_1e21_V_per_m2": -20.8, "asymmetry": 0.43, "Vzz_axis": "towards a neighbouring Ir", "isotope": "191Ir", "quadrupole_coupling_size_MHz": 411, "highest_NQR_line_MHz": 212}}}, "structure": {"cell": {"a": 9.603, "b": 5.714, "c": 7.775, "beta": 101.87}, "sites": [["Ca", "8f", 0.1493, 0.1335, 0.1471], ["Mn", "4e", 0, 0.5915, 0.25], ["Ir", "8f", 0.1336, 0.3576, 0.5032]], "relaxed_in": "r²SCAN", "starting_structure": "a calculated one from the Alexandria database"}, "ground_state": {"method": "r²SCAN", "program": "dft", "energy_above_hull_meV_per_atom": 0, "magnetic_order": "ferrimagnetic"}, "notes_on_the_results": {"notes": ["By Löwdin's projections in the DFT code, Ir's d orbitals hold 8.24 electrons, and dxy + dx²−y² − (dxz + dyz)/2 − dz² is +0.23, with z along the axis of Vzz. These counts move charge from anions to cations, so they compare only between sites with like neighbours, and to about 0.03 electron. A positive imbalance makes Vzz more positive, but uneven p orbitals, which aren't counted, often outweigh it.", "The gradient at Ir is less sure than the known error says.", "At Ca and Mn, a coarser mesh of k-points may change the gradient by up to a quarter, or by 0.04 × 10²¹ V/m² where it is small."]}, "run_times": {"this_property": ["r²SCAN single point with electric field gradients (10 atoms, 2,025 k-points, spin-polarised): 8.2 min on 16 vCPUs (Intel Xeon).", "r²SCAN single point with electric field gradients on a coarser k-mesh as a check (10 atoms, 968 k-points, spin-polarised): 4.2 min on 16 vCPUs (Intel Xeon).", "r²SCAN single point (10 atoms, 480 k-points, spin-polarised): 2.0 min on 16 vCPUs (Intel Xeon).", "Together these used 3.8 vCPU-hours."]}}